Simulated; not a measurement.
{"film": "amorphous TiSi₂O₆", "guest": "Mo", "charge": "+2", "method": "Plane-wave PAW DFT in our DFT code, at Γ, in fixed periodic cells with one added atom of the guest. Many starts were proposed by a learned potential, and r²SCAN found every structure here, with a cutoff of 330 eV, coarse grids and a held total spin. Energies are single points at those structures, with a free spin and the program's search for lower electronic states, in r²SCAN, r²SCAN+rVV10 and PBEsol at 570 eV, and in HSE06 and DD-PBE0 at 510 eV. (The cutoffs are smooth, and the program's warnings quote their upper ends, 10% higher.) Another method may prefer another site, spin or path than r²SCAN's. DD-PBE0 is PBE0 with 1/ε∞ of exact exchange, here 0.37. A full shell with a wide gap was tested for a magnetic state only in r²SCAN. There is no spin–orbit coupling, and no thermal or zero-point term. A cell's highest filled and lowest empty Kohn–Sham levels are given where they lie at the guest, shifted for its images, which can put them outside the gap.", "cells": "The film is modelled by 5 periodic cells, with no surface, which were chosen from 8 for a low energy and a wide gap. They were quenched from the melt, with springs to keep hot anions from pairing: 3 by the learned potential NEP89, under 1 GPa, at a median of about 10 K/ps and 2 by the learned potential PET-MAD-S 1.6 at a median of about 300 K/ps. The learned potential PET-MAD-S 1.6 then annealed each briefly and kept whichever of 210 or more local disturbances lowered it, and r²SCAN+rVV10 relaxed it to zero stress. This record uses 2 of them.", "check_against_measurements": "This film and charge haven't been checked. In the method's main check, which it missed, singly charged ions' barriers in SiO₂ and As₂Se₃ were about a quarter too low. Six looser comparisons were from 56% too low to 31% too high, and four disputed or doubtful measurements were missed by factors of 2 to 9.", "known_errors": "Cells' barriers scatter by a median 21% of their mean. A missed chain leaves a barrier too high, and a missed site too low. Searched twice as hard from another seed, 11 barriers under 2.8 eV moved by a mean of 7% (37% at worst). Higher ones are usually too high: 11 moved by a mean of 12% (39% at worst), mostly downwards. The RPA, at r²SCAN's structures, differed from 113 full shells' barriers by a mean of 4%, and VASP's r²SCAN from 14 barriers by 1%. In cells four times as large, 9 barriers at charge +1 moved by a mean of 1.4%, and 3 other saddles weren't found again. Real films have rarer and deeper traps, and other defects, than a few small cells do.", "film_alone": {"atoms_in_a_cell": {"O": 72, "Si": 24, "Ti": 12}, "density_g_per_cm3": 2.47, "r²SCAN_permittivity_at_Γ_as_a_median_of_three_cells": {"static": 5.7, "optical": 2.7}, "gap_at_Γ_eV": {"r²SCAN": 3.78, "r²SCAN+rVV10": 3.78, "PBEsol": 3.38, "HSE06": 5.08, "DD-PBE0": 7.1}}, "definitions": "A cell's barrier is the highest top on the lowest chain of hops found that takes the guest from its lowest site to a site at least 10 Å away, and counts from the lowest site. The search, in r²SCAN, pulled the guest from the low sites in many directions, ran elastic bands between some of them, converged the saddles that mattered, and relaxed to both sides of each. The other methods were run only at the first site and r²SCAN's one or two highest tops, so they can miss their own highest. It's that atom's own barrier, with no field and no other defect. The charge is the whole cell's, and the barrier has no correction for its images. The film's strain energy is that of its atoms as they stand, with the guest taken away, over the untouched film. Its lasting change compares the last site with the first, each emptied and relaxed. Two of the film's atoms count as bonded up to 0.33 Å over their covalent radii's sum, unless both are Si, Ge, B or P and they share two or more N, O or C neighbours. A bond is listed as broken or made only if their distance also changes by over 0.5 Å, and a metal's contacts with metals, Si or Ge aren't listed.", "this_charge's_mean_energy_over_the_stablest_at_mid-gap_eV": {"r²SCAN": 0.0, "HSE06": 0.02}, "mean_barrier_eV": {"r²SCAN": 2.42, "r²SCAN+rVV10": 2.44, "PBEsol": 2.39, "HSE06": 2.38, "DD-PBE0": 2.61}, "methods_spread_percent_of_r²SCAN's": 10, "methods_agree_on_the_cells'_order": true, "rates": {"about": "log₁₀ of the rate a second of such a move, from each method's mean barrier, with an assumed prefactor of 10¹³ a second, no field, and the film and the charge unchanged. An error of 0.2 eV is 1.5 powers of ten at 400 °C.", "100 °C": {"r²SCAN": -19.7, "r²SCAN+rVV10": -20.0, "PBEsol": -19.3, "HSE06": -19.1, "DD-PBE0": -22.3, "r²SCAN's_slowest_and_fastest_cells": [-30.6, -8.8]}, "400 °C": {"r²SCAN": -5.1, "r²SCAN+rVV10": -5.3, "PBEsol": -4.9, "HSE06": -4.8, "DD-PBE0": -6.5, "r²SCAN's_slowest_and_fastest_cells": [-11.2, 0.9]}}, "by_cell": {"cell 1": {"search": "10 paths that a learned potential proposed, 780 pulls (7 of them drawing together atoms of the film that had lost a bond) and 10 bands met 322 sites and 51 converged saddles, in 26,483 force calls, of which the last 14,179 gained little or nothing.", "barrier_eV": {"r²SCAN": 3.23, "r²SCAN+rVV10": 3.2, "PBEsol": 3.11, "HSE06": 3.28, "DD-PBE0": 3.57}, "r²SCAN": {"lowest_site": {"film's_bonds_changed": {"broken": {"Si–O": 1, "Ti–O": 3}, "made": {"Ti–O": 3}}, "neighbours_Å": "O 1.96, O 2.03, O 2.06, O 2.11, O 2.12, O 2.17", "guest's_Bader_charge_e": 1.94, "cell's_moment_μB": 2.0, "guest's_Hirshfeld_moment_μB": 1.58, "highest_filled_level": {"over_the_film's_valence_edge_eV": 1.31, "share_on_the_guest": 0.59}, "film's_strain_energy_eV": 4.29, "atoms_within_3.6_Å_of_the_guest_xyz": "O -1.93 -0.31 0.10; O 0.13 -0.77 1.88; O -0.01 0.58 -1.97; O 0.22 -2.03 -0.56; O -0.08 1.98 0.75; O 2.17 -0.01 0.04; Ti -0.21 2.41 -1.17; Ti 1.89 -1.89 0.30; Ti -0.16 0.18 3.30; Ti -3.15 0.11 1.24; O -2.00 2.47 -1.26; Si 0.73 2.77 1.91; Ti -1.00 -2.98 -1.59; Si 3.38 0.71 -0.86"}, "highest_top": {"distance_from_the_lowest_site_Å": 1.5, "film's_bonds_changed_since_then": {"broken": {"Ti–O": 2}, "made": {"Si–O": 1, "Ti–O": 1}}, "neighbours_Å": "O 1.91, O 2.11, O 2.11, O 2.29, O 2.42, Ti 2.60", "guest's_Bader_charge_e": 1.61, "cell's_moment_μB": 2.0, "guest's_Hirshfeld_moment_μB": 1.6, "highest_filled_level": {"over_the_film's_valence_edge_eV": 0.57, "share_on_the_guest": 0.47}, "lowest_empty_level": {"over_the_film's_valence_edge_eV": 1.85, "share_on_the_guest": 0.38}, "film's_strain_energy_eV": 4.37, "atoms_within_3.6_Å_of_the_guest_xyz": "O -1.08 -0.64 1.43; O 1.44 0.15 -1.53; O -0.31 1.99 -0.61; O 1.55 -1.64 0.40; O -2.26 0.24 -0.82; Ti 1.18 -1.77 -1.49; Ti -1.03 0.90 2.33; Ti -1.55 1.56 -1.92; O 0.96 0.68 2.74; O -0.44 -2.12 -2.12; O -0.80 2.71 1.65; Si -0.02 3.47 0.29; O -0.68 0.89 -3.31; Si 2.67 1.10 -2.13"}, "hops": [{"top_eV": 3.23, "neighbours_at_the_top_Å": "O 1.91, O 2.11, O 2.11, O 2.29, O 2.42, Ti 2.60", "next_site_eV": 1.3, "neighbours_there_Å": "O 1.95, O 2.00, O 2.04, O 2.11, O 2.38", "guest_moves_Å": 2.1, "film's_largest_move_Å": 1.4, "lesser_sites_passed": 5}, {"top_eV": 2.64, "neighbours_at_the_top_Å": "O 2.05, O 2.14, O 2.14, O 2.22, Ti 2.54, O 2.60", "next_site_eV": 0.62, "neighbours_there_Å": "O 2.02, O 2.12, O 2.12, O 2.13, O 2.20, O 2.21, Ti 2.61", "guest_moves_Å": 2.2, "film's_largest_move_Å": 1.6, "lesser_sites_passed": 1}, {"top_eV": 2.19, "neighbours_at_the_top_Å": "O 1.82, O 1.96, O 2.12", "next_site_eV": 0.82, "neighbours_there_Å": "O 2.02, O 2.08, O 2.09, O 2.20, O 2.23, O 2.46", "guest_moves_Å": 2.6, "film's_largest_move_Å": 0.9, "lesser_sites_passed": 1}, {"top_eV": 2.81, "neighbours_at_the_top_Å": "O 1.97, O 2.06, O 2.10, O 2.24, O 2.57", "next_site_eV": 1.67, "neighbours_there_Å": "O 2.02, O 2.11, O 2.17, O 2.20, O 2.27, Ti 2.45", "guest_moves_Å": 2.8, "film's_largest_move_Å": 1.1, "lesser_sites_passed": 4}, {"top_eV": 3.04, "neighbours_at_the_top_Å": "O 2.04, O 2.11, O 2.12, O 2.23, Ti 2.43, O 2.44, O 2.61", "next_site_eV": 2.35, "neighbours_there_Å": "O 2.07, O 2.10, O 2.14, O 2.15, O 2.21", "guest_moves_Å": 2.1, "film's_largest_move_Å": 1.3, "lesser_sites_passed": 1}, {"top_eV": 2.7, "neighbours_at_the_top_Å": "O 2.07, O 2.12, O 2.14, O 2.64", "next_site_eV": 0.97, "neighbours_there_Å": "O 1.95, O 2.04, O 2.07, O 2.14, O 2.20, Ti 2.51", "guest_moves_Å": 5.8, "film's_largest_move_Å": 0.8, "lesser_sites_passed": 5}], "film's_bonds_changed_at_the_end": {"broken": {"Ti–O": 4}, "made": {"Si–O": 1, "Ti–O": 4}}, "lasting_change_in_the_film_eV": -1.45}}, "cell 2": {"search": "561 pulls and 21 bands met 225 sites and 48 converged saddles, in 18,295 force calls, of which the last 3,308 gained little or nothing.", "barrier_eV": {"r²SCAN": 1.62, "r²SCAN+rVV10": 1.68, "PBEsol": 1.66, "HSE06": 1.49, "DD-PBE0": 1.66}, "r²SCAN": {"lowest_site": {"film's_bonds_changed": {"broken": {"Ti–O": 2}, "made": {"Ti–O": 4}}, "neighbours_Å": "O 2.04, O 2.08, O 2.09, O 2.12, O 2.20", "guest's_Bader_charge_e": 1.82, "cell's_moment_μB": 2.0, "guest's_Hirshfeld_moment_μB": 1.92, "film's_strain_energy_eV": 4.59, "atoms_within_3.6_Å_of_the_guest_xyz": "O 1.99 0.29 -0.32; O -0.08 -0.89 -1.88; O 0.06 0.48 2.04; O -0.30 -1.86 0.98; O -0.15 1.61 -1.50; Ti 1.76 -1.26 -1.43; Ti -0.68 -1.04 2.83; Ti 0.07 0.52 -3.09; Si 0.56 -3.22 0.59; O 1.66 -2.83 -0.55; O -3.34 -0.13 0.75; Si 3.33 1.15 0.11"}, "highest_top": {"distance_from_the_lowest_site_Å": 4.8, "film's_bonds_changed_since_then": {"broken": {"Ti–O": 4}, "made": {"Ti–O": 2}}, "neighbours_Å": "O 2.06, O 2.14, O 2.18, O 2.38, Ti 2.49, O 2.50, O 2.57", "guest's_Bader_charge_e": 1.63, "cell's_moment_μB": 2.0, "guest's_Hirshfeld_moment_μB": 1.79, "highest_filled_level": {"over_the_film's_valence_edge_eV": 0.6, "share_on_the_guest": 0.48}, "lowest_empty_level": {"over_the_film's_valence_edge_eV": 1.97, "share_on_the_guest": 0.72}, "film's_strain_energy_eV": 2.85, "atoms_within_3.6_Å_of_the_guest_xyz": "O -1.92 -0.44 -0.60; O 0.50 -1.86 0.94; O -0.02 1.70 -1.36; O 1.27 -1.49 -1.35; Ti -1.42 -1.97 0.55; O 2.47 -0.24 0.31; O -1.54 -0.64 1.96; Si 1.91 -1.78 0.15; Ti 0.90 3.15 -0.50; Si -3.15 0.63 -0.97; O 0.85 3.10 1.30; O -3.09 1.75 0.20"}, "hops": [{"top_eV": 0.97, "top_is": "the highest point of a pull or a band, as no saddle converged", "neighbours_at_the_top_Å": "O 1.96, O 2.10, O 2.23, O 2.28, O 2.58", "next_site_eV": 0.49, "neighbours_there_Å": "O 2.07, O 2.11, O 2.12, O 2.20, O 2.37", "guest_moves_Å": 2.3, "film's_largest_move_Å": 2.5, "lesser_sites_passed": 1}, {"top_eV": 1.19, "neighbours_at_the_top_Å": "O 2.08, O 2.15, O 2.23, O 2.24, O 2.41, Ti 2.54, O 2.61", "next_site_eV": 0.84, "neighbours_there_Å": "O 2.08, O 2.08, O 2.17, O 2.18, O 2.32, Ti 2.47", "guest_moves_Å": 2.3, "film's_largest_move_Å": 1.0, "lesser_sites_passed": 4}, {"top_eV": 1.62, "neighbours_at_the_top_Å": "O 2.06, O 2.14, O 2.18, O 2.38, Ti 2.49, O 2.50, O 2.57", "next_site_eV": 0.19, "neighbours_there_Å": "O 2.07, O 2.10, O 2.16, O 2.23, O 2.30, Ti 2.51, O 2.53", "guest_moves_Å": 2.4, "film's_largest_move_Å": 0.9, "lesser_sites_passed": 1}, {"top_eV": 1.03, "neighbours_at_the_top_Å": "O 1.99, O 2.06, O 2.19, O 2.28, Ti 2.47, O 2.75", "next_site_eV": 0.22, "neighbours_there_Å": "O 2.06, O 2.12, O 2.14, O 2.19, O 2.28", "guest_moves_Å": 2.1, "film's_largest_move_Å": 0.6, "lesser_sites_passed": 1}, {"top_eV": 0.95, "neighbours_at_the_top_Å": "O 2.06, O 2.14, O 2.18, O 2.25, O 2.34, Ti 2.56, O 2.76", "next_site_eV": 0.48, "neighbours_there_Å": "O 2.10, O 2.12, O 2.18, O 2.23, O 2.26, O 2.32, Ti 2.58", "guest_moves_Å": 2.4, "film's_largest_move_Å": 0.7, "lesser_sites_passed": 2}, {"top_eV": 1.46, "neighbours_at_the_top_Å": "O 2.00, O 2.03, O 2.18, O 2.39, O 2.40, O 2.45", "next_site_eV": 1.33, "neighbours_there_Å": "O 2.00, O 2.01, O 2.17, O 2.21, O 2.34", "guest_moves_Å": 2.4, "film's_largest_move_Å": 1.1, "lesser_sites_passed": 2}], "film's_bonds_changed_at_the_end": {"broken": {"Ti–O": 4}, "made": {"Ti–O": 2}}, "lasting_change_in_the_film_eV": -1.33}}}, "doubts": ["Some of these results are doubtful; see the notes after them."], "notes_on_the_results": {"doubts": ["At the lowest site in cell 1, the program questions the state or energy in PBEsol (changed_orbitals)."]}, "run_times": ["further relaxations at one charge, in r²SCAN at the searches' cutoff, in our DFT code, 2 runs (109 atoms): 192 to 272 s each on one H100.", "a stretch of the search for hops, in r²SCAN at the searches' cutoff, in our DFT code, 5 runs (109 atoms): 799 to 4,224 s each on one H100.", "searches for saddles and their ends with a learned potential, and not DFT, 2 runs (109 atoms): 549 to 600 s each on one shared H100.", "saddles from proposed paths, in r²SCAN at the searches' cutoff, in our DFT code (109 atoms): 597 s on one H100.", "single points in r²SCAN, with the search for lower states, in our DFT code, 8 runs (108 to 109 atoms): 95 to 1,051 s each on 8 vCPUs (AMD EPYC 9755).", "single points in r²SCAN, then r²SCAN+rVV10, then PBEsol, with the search for lower states, in our DFT code, 6 runs (109 atoms): 223 to 475 s each on 8 vCPUs (AMD EPYC 9755, Intel Xeon 6975P-C).", "single points in HSE06, then DD-PBE0, with the search for lower states, in our DFT code, 6 runs (109 atoms): 41 to 64 s each on one H100.", "relaxations of the film with the guest taken out, in r²SCAN at the searches' cutoff, in our DFT code, 2 runs (108 atoms): 247 to 362 s each on 4 vCPUs (AMD EPYC 9755).", "bands that could complete a lower chain, in r²SCAN at the searches' cutoff, in our DFT code (109 atoms): 122 s on one H100."]}